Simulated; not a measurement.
{"material": "amorphous Ti₀.₉B₀.₁O₁.₉₅ on 4H-SiC", "family": "amorphous insulators on GaN and silicon carbide", "design": {"channel": "4H-SiC", "host": "Ti", "guest": "B", "share": 0.1, "nitrogen": 0}, "what": "one periodic stack of amorphous Ti₀.₉B₀.₁O₁.₉₅ and 4H-SiC(0001), with two interfaces", "formula": "Ti31B4C120H24O80Si120", "method": "Quenched from the melt with the learned potential PET-MAD, and partly relaxed in r²SCAN with the channel's inner planes held. The barriers use this stack's line-up, HSE06 edges for the channel, and dielectric-dependent PBE0 edges for the vibrating glass. The channel is two mirrored halves, whose backs are capped with hydrogen and face each other across a gap.", "check_against_measurements": {"summary": "Barriers for holes were compared with 18 photoemission values from three groups, mostly of simple oxides on GaN. A change of insulator within one group's values was 0.63 eV off, against 1.03 eV for predicting no change, but among the metal oxides alone it was hardly better than predicting no change. Barriers for electrons failed the same check (1.6 eV off, no better than no change), and oxynitrides, the interface's own dipole and the other properties are unchecked.", "properties": {"barrier for holes": {"bar": "missed, with an error in a change of 0.63 eV, where 0.5 was allowed and predicting no change gives 1.03", "least_change_taken_as_resolved": "0.65 eV"}}, "failed": {"barrier for electrons": "an error in a change of 1.63 eV, against a bar of 0.50 and 1.60 for predicting no change"}}, "known_limit": "Against 12 measured cases on GaN and SiC, ten of this method's conduction edges were within about 0.8 eV, as often high as low. MgO's was about 3 eV too low, and that of an oxide of Al and Ti 1.5 eV too high. So a change in the barrier for electrons between insulators was no better than predicting none.", "caveats": ["By our own rule, a cell is partly crystallised if its cations' strongest Bragg peak is over half a perfect crystal's. Glassy ones have 0.15 to 0.4 of it, and some lie between.", "The hybrid's gaps of these glasses can miss those of real films by about 2 eV either way. Silica's is 9.9 eV against a measured 8.9 (Afanas'ev and Stesmans, 2000), and MgO's barriers on GaN are 2.3 eV for holes and 0.1 for electrons, against a measured 1.2 and 2.8 (Supardan and colleagues, 2019)."], "quench_ps": 13.8, "partly_crystallised": false, "strongest_bragg_peak_of_the_cations": 0.333, "barriers_ev": {"electrons": -0.364, "holes": 1.894}, "r2scan_gap_at_one_k_point_ev": 1.655, "largest_force_left_ev_angstrom": 0.662, "structure_from_learned_potential": {"lattice_angstrom": [[9.228, 5.328, 0.0], [-9.228, 5.328, 0.0], [0.0, 0.0, 44.867]], "sites_fractional": [["Si", 0.9972, 0.5041, 0.612], ["Si", 0.1683, 0.8341, 0.6106], ["Si", 0.9983, 0.0005, 0.61], ["Si", 0.1659, 0.3315, 0.611], ["Si", 0.3278, 0.6659, 0.6109], ["Si", 0.3284, 0.1631, 0.6108], ["Si", 0.4978, 0.501, 0.6098], ["Si", 0.6668, 0.8331, 0.6097], ["Si", 0.4981, 0.0025, 0.6105], ["Si", 0.6693, 0.3389, 0.6121], ["Si", 0.828, 0.6657, 0.6115], ["Si", 0.8294, 0.166, 0.611], ["C", 0.1632, 0.6662, 0.5963], ["C", 0.3319, 0.0003, 0.5958], ["C", 0.1645, 0.1656, 0.596], ["C", 0.3308, 0.4999, 0.5969], ["C", 0.4988, 0.8337, 0.5976], ["C", 0.4982, 0.3324, 0.5981], ["C", 0.6649, 0.6667, 0.5958], ["C", 0.8319, 0.0009, 0.5961], ["C", 0.6658, 0.17, 0.5973], ["C", 0.8325, 0.5027, 0.5967], ["C", 0.9979, 0.8323, 0.5979], ["C", 0.9983, 0.3352, 0.5985], ["Si", 0.1657, 0.6664, 0.5547], ["Si", 0.333, 0.0, 0.5545], ["Si", 0.1663, 0.1664, 0.5545], ["Si", 0.3327, 0.4999, 0.5548], ["Si", 0.4996, 0.8333, 0.555], ["Si", 0.4998, 0.3329, 0.5552], ["Si", 0.6666, 0.6666, 0.5543], ["Si", 0.8332, 0.0003, 0.5544], ["Si", 0.6666, 0.1676, 0.555], ["Si", 0.8334, 0.5006, 0.5549], ["Si", 0.9996, 0.8328, 0.5552], ["Si", 0.9997, 0.334, 0.5554], ["C", 0.1667, 0.5, 0.5408], ["C", 0.3333, 0.8333, 0.5408], ["C", 0.1667, 1.0, 0.5408], ["C", 0.3333, 0.3333, 0.5408], ["C", 0.5, 0.6667, 0.5408], ["C", 0.5, 0.1667, 0.5408], ["C", 0.6667, 0.5, 0.5408], ["C", 0.8333, 0.8333, 0.5408], ["C", 0.6667, 1.0, 0.5408], ["C", 0.8333, 0.3333, 0.5408], ["C", 0.0, 0.6667, 0.5408], ["C", 0.0, 0.1667, 0.5408], ["Si", 0.1667, 0.5, 0.4985], ["Si", 0.3333, 0.8333, 0.4985], ["Si", 0.1667, 1.0, 0.4985], ["Si", 0.3333, 0.3333, 0.4985], ["Si", 0.5, 0.6667, 0.4985], ["Si", 0.5, 0.1667, 0.4985], ["Si", 0.6667, 0.5, 0.4985], ["Si", 0.8333, 0.8333, 0.4985], ["Si", 0.6667, 1.0, 0.4985], ["Si", 0.8333, 0.3333, 0.4985], ["Si", 0.0, 0.6667, 0.4985], ["Si", 0.0, 0.1667, 0.4985], ["C", 0.1667, 0.6667, 0.4845], ["C", 0.3333, 0.0, 0.4845], ["C", 0.1667, 0.1667, 0.4845], ["C", 0.3333, 0.5, 0.4845], ["C", 0.5, 0.8333, 0.4845], ["C", 0.5, 0.3333, 0.4845], ["C", 0.6667, 0.6667, 0.4845], ["C", 0.8333, 0.0, 0.4845], ["C", 0.6667, 0.1667, 0.4845], ["C", 0.8333, 0.5, 0.4845], ["C", 0.0, 0.8333, 0.4845], ["C", 0.0, 0.3333, 0.4845], ["Si", 0.1667, 0.6667, 0.4424], ["Si", 0.3333, 0.0, 0.4424], ["Si", 0.1667, 0.1667, 0.4424], ["Si", 0.3333, 0.5, 0.4424], ["Si", 0.5, 0.8333, 0.4424], ["Si", 0.5, 0.3333, 0.4424], ["Si", 0.6667, 0.6667, 0.4424], ["Si", 0.8333, 0.0, 0.4424], ["Si", 0.6667, 0.1667, 0.4424], ["Si", 0.8333, 0.5, 0.4424], ["Si", 0.0, 0.8333, 0.4424], ["Si", 0.0, 0.3333, 0.4424], ["C", 1.0, 0.5, 0.4285], ["C", 0.1667, 0.8333, 0.4285], ["C", 0.0, 0.0, 0.4285], ["C", 0.1667, 0.3333, 0.4285], ["C", 0.3333, 0.6667, 0.4285], ["C", 0.3333, 0.1667, 0.4285], ["C", 0.5, 0.5, 0.4285], ["C", 0.6667, 0.8333, 0.4285], ["C", 0.5, 1.0, 0.4285], ["C", 0.6667, 0.3333, 0.4285], ["C", 0.8333, 0.6667, 0.4285], ["C", 0.8333, 0.1667, 0.4285], ["Si", 1.0, 0.5, 0.3863], ["Si", 0.1667, 0.8333, 0.3863], ["Si", 0.0, 0.0, 0.3863], ["Si", 0.1667, 0.3333, 0.3863], ["Si", 0.3333, 0.6667, 0.3863], ["Si", 0.3333, 0.1667, 0.3863], ["Si", 0.5, 0.5, 0.3863], ["Si", 0.6667, 0.8333, 0.3863], ["Si", 0.5, 1.0, 0.3863], ["Si", 0.6667, 0.3333, 0.3863], ["Si", 0.8333, 0.6667, 0.3863], ["Si", 0.8333, 0.1667, 0.3863], ["C", 0.1667, 0.6667, 0.3723], ["C", 0.3333, 0.0, 0.3723], ["C", 0.1667, 0.1667, 0.3723], ["C", 0.3333, 0.5, 0.3723], ["C", 0.5, 0.8333, 0.3723], ["C", 0.5, 0.3333, 0.3723], ["C", 0.6667, 0.6667, 0.3723], ["C", 0.8333, 0.0, 0.3723], ["C", 0.6667, 0.1667, 0.3723], ["C", 0.8333, 0.5, 0.3723], ["C", 0.0, 0.8333, 0.3723], ["C", 0.0, 0.3333, 0.3723], ["H", 0.1667, 0.6667, 0.3484], ["H", 0.3333, 0.0, 0.3484], ["H", 0.1667, 0.1667, 0.3484], ["H", 0.3333, 0.5, 0.3484], ["H", 0.5, 0.8333, 0.3484], ["H", 0.5, 0.3333, 0.3484], ["H", 0.6667, 0.6667, 0.3484], ["H", 0.8333, 0.0, 0.3484], ["H", 0.6667, 0.1667, 0.3484], ["H", 0.8333, 0.5, 0.3484], ["H", 0.0, 0.8333, 0.3484], ["H", 0.0, 0.3333, 0.3484], ["Si", 0.9977, 0.5026, 0.0001], ["Si", 0.1619, 0.839, 0.9991], ["Si", 0.9969, 0.0035, 0.9996], ["Si", 0.1627, 0.3385, 0.9988], ["Si", 0.3317, 0.67, 0.9998], ["Si", 0.33, 0.1708, 0.0002], ["Si", 0.5002, 0.5044, 0.9997], ["Si", 0.663, 0.8346, 0.9999], ["Si", 0.502, 0.0102, 0.9997], ["Si", 0.6661, 0.333, 0.0011], ["Si", 0.8328, 0.6675, 0.0007], ["Si", 0.8342, 0.169, 0.9998], ["C", 0.1653, 0.6719, 0.0132], ["C", 0.331, 0.003, 0.0133], ["C", 0.1637, 0.1713, 0.0137], ["C", 0.3318, 0.5026, 0.0136], ["C", 0.4974, 0.8385, 0.0132], ["C", 0.4988, 0.3362, 0.0135], ["C", 0.6662, 0.6692, 0.0141], ["C", 0.8305, 0.0006, 0.0137], ["C", 0.6683, 0.1688, 0.015], ["C", 0.8314, 0.5002, 0.0145], ["C", 0.9979, 0.8377, 0.0143], ["C", 0.9983, 0.3369, 0.0142], ["Si", 0.1666, 0.6678, 0.0557], ["Si", 0.3327, 0.0001, 0.0558], ["Si", 0.1661, 0.1677, 0.0558], ["Si", 0.3328, 0.5001, 0.0558], ["Si", 0.4994, 0.8344, 0.0557], ["Si", 0.4996, 0.3339, 0.0559], ["Si", 0.6666, 0.6671, 0.056], ["Si", 0.8329, 0.9998, 0.0559], ["Si", 0.6673, 0.1668, 0.0564], ["Si", 0.8331, 0.4996, 0.0563], ["Si", 0.9999, 0.8344, 0.0561], ["Si", 0.9997, 0.334, 0.056], ["C", 0.1667, 0.5, 0.07], ["C", 0.3333, 0.8333, 0.07], ["C", 0.1667, 1.0, 0.07], ["C", 0.3333, 0.3333, 0.07], ["C", 0.5, 0.6667, 0.07], ["C", 0.5, 0.1667, 0.07], ["C", 0.6667, 0.5, 0.07], ["C", 0.8333, 0.8333, 0.07], ["C", 0.6667, 1.0, 0.07], ["C", 0.8333, 0.3333, 0.07], ["C", 0.0, 0.6667, 0.07], ["C", 0.0, 0.1667, 0.07], ["Si", 0.1667, 0.5, 0.1122], ["Si", 0.3333, 0.8333, 0.1122], ["Si", 0.1667, 1.0, 0.1122], ["Si", 0.3333, 0.3333, 0.1122], ["Si", 0.5, 0.6667, 0.1122], ["Si", 0.5, 0.1667, 0.1122], ["Si", 0.6667, 0.5, 0.1122], ["Si", 0.8333, 0.8333, 0.1122], ["Si", 0.6667, 1.0, 0.1122], ["Si", 0.8333, 0.3333, 0.1122], ["Si", 0.0, 0.6667, 0.1122], ["Si", 0.0, 0.1667, 0.1122], ["C", 0.1667, 0.6667, 0.1263], ["C", 0.3333, 0.0, 0.1263], ["C", 0.1667, 0.1667, 0.1263], ["C", 0.3333, 0.5, 0.1263], ["C", 0.5, 0.8333, 0.1263], ["C", 0.5, 0.3333, 0.1263], ["C", 0.6667, 0.6667, 0.1263], ["C", 0.8333, 0.0, 0.1263], ["C", 0.6667, 0.1667, 0.1263], ["C", 0.8333, 0.5, 0.1263], ["C", 0.0, 0.8333, 0.1263], ["C", 0.0, 0.3333, 0.1263], ["Si", 0.1667, 0.6667, 0.1684], ["Si", 0.3333, 0.0, 0.1684], ["Si", 0.1667, 0.1667, 0.1684], ["Si", 0.3333, 0.5, 0.1684], ["Si", 0.5, 0.8333, 0.1684], ["Si", 0.5, 0.3333, 0.1684], ["Si", 0.6667, 0.6667, 0.1684], ["Si", 0.8333, 0.0, 0.1684], ["Si", 0.6667, 0.1667, 0.1684], ["Si", 0.8333, 0.5, 0.1684], ["Si", 0.0, 0.8333, 0.1684], ["Si", 0.0, 0.3333, 0.1684], ["C", 1.0, 0.5, 0.1823], ["C", 0.1667, 0.8333, 0.1823], ["C", 0.0, 0.0, 0.1823], ["C", 0.1667, 0.3333, 0.1823], ["C", 0.3333, 0.6667, 0.1823], ["C", 0.3333, 0.1667, 0.1823], ["C", 0.5, 0.5, 0.1823], ["C", 0.6667, 0.8333, 0.1823], ["C", 0.5, 1.0, 0.1823], ["C", 0.6667, 0.3333, 0.1823], ["C", 0.8333, 0.6667, 0.1823], ["C", 0.8333, 0.1667, 0.1823], ["Si", 1.0, 0.5, 0.2245], ["Si", 0.1667, 0.8333, 0.2245], ["Si", 0.0, 0.0, 0.2245], ["Si", 0.1667, 0.3333, 0.2245], ["Si", 0.3333, 0.6667, 0.2245], ["Si", 0.3333, 0.1667, 0.2245], ["Si", 0.5, 0.5, 0.2245], ["Si", 0.6667, 0.8333, 0.2245], ["Si", 0.5, 1.0, 0.2245], ["Si", 0.6667, 0.3333, 0.2245], ["Si", 0.8333, 0.6667, 0.2245], ["Si", 0.8333, 0.1667, 0.2245], ["C", 0.1667, 0.6667, 0.2385], ["C", 0.3333, 0.0, 0.2385], ["C", 0.1667, 0.1667, 0.2385], ["C", 0.3333, 0.5, 0.2385], ["C", 0.5, 0.8333, 0.2385], ["C", 0.5, 0.3333, 0.2385], ["C", 0.6667, 0.6667, 0.2385], ["C", 0.8333, 0.0, 0.2385], ["C", 0.6667, 0.1667, 0.2385], ["C", 0.8333, 0.5, 0.2385], ["C", 0.0, 0.8333, 0.2385], ["C", 0.0, 0.3333, 0.2385], ["H", 0.1667, 0.6667, 0.2624], ["H", 0.3333, 0.0, 0.2624], ["H", 0.1667, 0.1667, 0.2624], ["H", 0.3333, 0.5, 0.2624], ["H", 0.5, 0.8333, 0.2624], ["H", 0.5, 0.3333, 0.2624], ["H", 0.6667, 0.6667, 0.2624], ["H", 0.8333, 0.0, 0.2624], ["H", 0.6667, 0.1667, 0.2624], ["H", 0.8333, 0.5, 0.2624], ["H", 0.0, 0.8333, 0.2624], ["H", 0.0, 0.3333, 0.2624], ["O", 0.2052, 0.0274, 0.6978], ["O", 0.1871, 0.0949, 0.838], ["Ti", 0.1644, 0.1779, 0.6735], ["O", 0.6717, 0.9415, 0.8448], ["Ti", 0.9758, 0.1699, 0.9342], ["O", 0.3412, 0.512, 0.7408], ["O", 0.9397, 0.5407, 0.8035], ["Ti", 0.3534, 0.9771, 0.7732], ["O", 0.6957, 0.3666, 0.6482], ["O", 0.784, 0.9769, 0.7835], ["Ti", 0.5065, 0.6651, 0.9411], ["O", 0.293, 0.2978, 0.7011], ["O", 0.5533, 0.4678, 0.8929], ["O", 0.1714, 0.3133, 0.6468], ["Ti", 0.4345, 0.0551, 0.895], ["O", 0.4735, 0.6137, 0.6998], ["O", 0.0241, 0.4212, 0.7569], ["O", 0.3791, 0.8668, 0.8011], ["O", 0.8957, 0.6839, 0.9087], ["B", 0.3349, 0.5602, 0.7117], ["Ti", 0.0342, 0.7933, 0.7278], ["O", 0.1833, 0.8532, 0.7528], ["O", 0.0197, 0.3522, 0.9127], ["O", 0.3363, 0.5439, 0.913], ["Ti", 0.1911, 0.4387, 0.771], ["O", 0.0782, 0.2968, 0.8524], ["Ti", 0.9606, 0.6356, 0.8385], ["O", 0.1283, 0.1568, 0.917], ["O", 0.9486, 0.9061, 0.7341], ["Ti", 0.5505, 0.5511, 0.7344], ["O", 0.1409, 0.8459, 0.962], ["O", 0.3064, 0.6604, 0.6466], ["O", 0.7759, 0.2271, 0.8632], ["O", 0.3752, 0.6764, 0.8579], ["Ti", 0.3519, 0.1842, 0.7194], ["O", 0.7225, 0.1544, 0.8], ["Ti", 0.97, 0.3539, 0.8724], ["O", 0.0241, 0.5334, 0.8607], ["O", 0.816, 0.1456, 0.6474], ["Ti", 0.7518, 0.8624, 0.8199], ["O", 0.3075, 0.1431, 0.6471], ["O", 0.5222, 0.9473, 0.8974], ["O", 0.6397, 0.8185, 0.9639], ["Ti", 0.6141, 0.2072, 0.8263], ["O", 0.0042, 0.0167, 0.9627], ["B", 0.7538, 0.0889, 0.778], ["O", 0.1864, 0.8375, 0.6468], ["O", 0.494, 0.1278, 0.8576], ["Ti", 0.8468, 0.0218, 0.6698], ["O", 0.8473, 0.1659, 0.9638], ["Ti", 0.1775, 0.0468, 0.938], ["O", 0.9953, 0.1373, 0.6934], ["Ti", 0.5143, 0.3081, 0.7753], ["O", 0.6364, 0.6789, 0.8543], ["O", 0.4902, 0.1489, 0.6988], ["O", 0.1761, 0.2886, 0.7926], ["Ti", 0.6309, 0.6572, 0.6705], ["O", 0.6096, 0.7178, 0.9063], ["O", 0.6297, 0.381, 0.8145], ["B", 0.0655, 0.9593, 0.8382], ["O", 0.5512, 0.7135, 0.8061], ["O", 0.932, 0.9504, 0.8366], ["Ti", 0.1826, 0.6746, 0.6748], ["O", 0.5073, 0.517, 0.6463], ["O", 0.7637, 0.113, 0.7468], ["O", 0.5055, 0.5214, 0.9632], ["O", 0.7821, 0.7048, 0.8059], ["O", 0.657, 0.3122, 0.9649], ["Ti", 0.6575, 0.2029, 0.7275], ["Ti", 0.6983, 0.0338, 0.8795], ["O", 0.5267, 0.3623, 0.7333], ["O", 0.4575, 0.1382, 0.8008], ["O", 0.993, 0.0064, 0.6469], ["O", 0.3338, 0.6605, 0.9629], ["O", 0.8046, 0.6548, 0.6483], ["O", 0.0747, 0.8353, 0.8391], ["O", 0.7263, 0.9076, 0.7007], ["Ti", 0.9969, 0.6752, 0.9396], ["O", 0.5532, 0.1947, 0.9206], ["B", 0.5749, 0.184, 0.95], ["O", 0.3106, 0.8391, 0.6941], ["Ti", 0.7894, 0.9174, 0.7392], ["O", 0.3238, 0.1543, 0.76], ["O", 0.2494, 0.9854, 0.908], ["Ti", 0.8253, 0.5013, 0.6757], ["O", 0.7839, 0.5647, 0.8539], ["O", 0.6936, 0.5807, 0.6994], ["O", 0.9919, 0.5223, 0.6489], ["O", 0.6643, 0.7304, 0.7482], ["Ti", 0.7175, 0.6223, 0.8883], ["Ti", 0.4445, 0.5731, 0.8767], ["O", 0.4887, 0.0098, 0.6464], ["O", 0.5147, 0.0481, 0.9636], ["Ti", 0.8945, 0.479, 0.7663], ["Ti", 0.6206, 0.561, 0.8196], ["O", 0.7868, 0.3584, 0.7039], ["O", 0.3896, 0.4305, 0.8437], ["O", 0.4963, 0.0413, 0.7474], ["O", 0.3204, 0.1653, 0.9637], ["O", 0.685, 0.8313, 0.6465], ["O", 0.6991, 0.3233, 0.7612], ["O", 0.9046, 0.6317, 0.7481], ["O", 0.8487, 0.6587, 0.9652], ["O", 0.0079, 0.5182, 0.9635], ["Ti", 0.2125, 0.2765, 0.8321], ["Ti", 0.3491, 0.997, 0.6725], ["O", 0.1355, 0.6464, 0.9182], ["O", 0.2435, 0.5693, 0.7991], ["O", 0.146, 0.3462, 0.9626], ["O", 0.2181, 0.5581, 0.7011], ["Ti", 0.3949, 0.7213, 0.818], ["Ti", 0.1697, 0.5187, 0.9347], ["O", 0.0089, 0.67, 0.6941], ["O", 0.8423, 0.0652, 0.905], ["O", 0.5176, 0.4802, 0.7799]]}, "structure_after_r2scan": {"lattice_angstrom": [[9.228, 5.328, 0.0], [-9.228, 5.328, 0.0], [0.0, 0.0, 44.867]], "sites_fractional": [["Si", 0.9974, 0.5009, 0.6119], ["Si", 0.168, 0.8322, 0.6105], ["Si", 1.0, 0.9994, 0.6092], ["Si", 0.1676, 0.3302, 0.6112], ["Si", 0.328, 0.6638, 0.6107], ["Si", 0.3296, 0.1623, 0.6106], ["Si", 0.4996, 0.5019, 0.6097], ["Si", 0.6674, 0.8323, 0.6091], ["Si", 0.4983, 0.001, 0.611], ["Si", 0.6691, 0.3364, 0.6117], ["Si", 0.8295, 0.6653, 0.611], ["Si", 0.8308, 0.1626, 0.6116], ["C", 0.1632, 0.6645, 0.5964], ["C", 0.3324, 0.9989, 0.596], ["C", 0.166, 0.1651, 0.5959], ["C", 0.3315, 0.4988, 0.5969], ["C", 0.4986, 0.8326, 0.5977], ["C", 0.499, 0.3322, 0.5981], ["C", 0.6661, 0.6662, 0.5954], ["C", 0.8333, 0.9996, 0.5959], ["C", 0.6668, 0.1676, 0.5978], ["C", 0.8331, 0.501, 0.5969], ["C", 0.9992, 0.8314, 0.5976], ["C", 0.9991, 0.3328, 0.5988], ["Si", 0.1656, 0.666, 0.5547], ["Si", 0.333, 0.9997, 0.5545], ["Si", 0.1666, 0.1664, 0.5544], ["Si", 0.3327, 0.4997, 0.5548], ["Si", 0.4995, 0.8331, 0.555], ["Si", 0.4999, 0.3328, 0.5552], ["Si", 0.6668, 0.6665, 0.5541], ["Si", 0.8334, 0.0002, 0.5543], ["Si", 0.6668, 0.1671, 0.5552], ["Si", 0.8335, 0.5003, 0.5549], ["Si", 0.9998, 0.8326, 0.5549], ["Si", 0.9997, 0.3334, 0.5555], ["C", 0.1667, 0.5, 0.5408], ["C", 0.3333, 0.8333, 0.5408], ["C", 0.1667, 1.0, 0.5408], ["C", 0.3333, 0.3333, 0.5408], ["C", 0.5, 0.6667, 0.5408], ["C", 0.5, 0.1667, 0.5408], ["C", 0.6667, 0.5, 0.5408], ["C", 0.8333, 0.8333, 0.5408], ["C", 0.6667, 1.0, 0.5408], ["C", 0.8333, 0.3333, 0.5408], ["C", 0.0, 0.6667, 0.5408], ["C", 0.0, 0.1667, 0.5408], ["Si", 0.1667, 0.5, 0.4985], ["Si", 0.3333, 0.8333, 0.4985], ["Si", 0.1667, 1.0, 0.4985], ["Si", 0.3333, 0.3333, 0.4985], ["Si", 0.5, 0.6667, 0.4985], ["Si", 0.5, 0.1667, 0.4985], ["Si", 0.6667, 0.5, 0.4985], ["Si", 0.8333, 0.8333, 0.4985], ["Si", 0.6667, 1.0, 0.4985], ["Si", 0.8333, 0.3333, 0.4985], ["Si", 0.0, 0.6667, 0.4985], ["Si", 0.0, 0.1667, 0.4985], ["C", 0.1667, 0.6667, 0.4845], ["C", 0.3333, 0.0, 0.4845], ["C", 0.1667, 0.1667, 0.4845], ["C", 0.3333, 0.5, 0.4845], ["C", 0.5, 0.8333, 0.4845], ["C", 0.5, 0.3333, 0.4845], ["C", 0.6667, 0.6667, 0.4845], ["C", 0.8333, 0.0, 0.4845], ["C", 0.6667, 0.1667, 0.4845], ["C", 0.8333, 0.5, 0.4845], ["C", 0.0, 0.8333, 0.4845], ["C", 0.0, 0.3333, 0.4845], ["Si", 0.1667, 0.6667, 0.4424], ["Si", 0.3333, 0.0, 0.4424], ["Si", 0.1667, 0.1667, 0.4424], ["Si", 0.3333, 0.5, 0.4424], ["Si", 0.5, 0.8333, 0.4424], ["Si", 0.5, 0.3333, 0.4424], ["Si", 0.6667, 0.6667, 0.4424], ["Si", 0.8333, 0.0, 0.4424], ["Si", 0.6667, 0.1667, 0.4424], ["Si", 0.8333, 0.5, 0.4424], ["Si", 0.0, 0.8333, 0.4424], ["Si", 0.0, 0.3333, 0.4424], ["C", 1.0, 0.5, 0.4285], ["C", 0.1667, 0.8333, 0.4285], ["C", 0.0, 0.0, 0.4285], ["C", 0.1667, 0.3333, 0.4285], ["C", 0.3333, 0.6667, 0.4285], ["C", 0.3333, 0.1667, 0.4285], ["C", 0.5, 0.5, 0.4285], ["C", 0.6667, 0.8333, 0.4285], ["C", 0.5, 1.0, 0.4285], ["C", 0.6667, 0.3333, 0.4285], ["C", 0.8333, 0.6667, 0.4285], ["C", 0.8333, 0.1667, 0.4285], ["Si", 1.0, 0.5, 0.3863], ["Si", 0.1667, 0.8333, 0.3863], ["Si", 0.0, 0.0, 0.3863], ["Si", 0.1667, 0.3333, 0.3863], ["Si", 0.3333, 0.6667, 0.3863], ["Si", 0.3333, 0.1667, 0.3863], ["Si", 0.5, 0.5, 0.3863], ["Si", 0.6667, 0.8333, 0.3863], ["Si", 0.5, 1.0, 0.3863], ["Si", 0.6667, 0.3333, 0.3863], ["Si", 0.8333, 0.6667, 0.3863], ["Si", 0.8333, 0.1667, 0.3863], ["C", 0.1667, 0.6667, 0.3723], ["C", 0.3333, 0.0, 0.3723], ["C", 0.1667, 0.1667, 0.3723], ["C", 0.3333, 0.5, 0.3723], ["C", 0.5, 0.8333, 0.3723], ["C", 0.5, 0.3333, 0.3723], ["C", 0.6667, 0.6667, 0.3723], ["C", 0.8333, 0.0, 0.3723], ["C", 0.6667, 0.1667, 0.3723], ["C", 0.8333, 0.5, 0.3723], ["C", 0.0, 0.8333, 0.3723], ["C", 0.0, 0.3333, 0.3723], ["H", 0.1667, 0.6667, 0.3484], ["H", 0.3333, 0.0, 0.3484], ["H", 0.1667, 0.1667, 0.3484], ["H", 0.3333, 0.5, 0.3484], ["H", 0.5, 0.8333, 0.3484], ["H", 0.5, 0.3333, 0.3484], ["H", 0.6667, 0.6667, 0.3484], ["H", 0.8333, 0.0, 0.3484], ["H", 0.6667, 0.1667, 0.3484], ["H", 0.8333, 0.5, 0.3484], ["H", 0.0, 0.8333, 0.3484], ["H", 0.0, 0.3333, 0.3484], ["Si", 0.0005, 0.5004, 0.0002], ["Si", 0.1645, 0.8372, 0.9996], ["Si", 0.9999, 0.0018, 0.0], ["Si", 0.1653, 0.335, 0.9995], ["Si", 0.3355, 0.6682, 1.0], ["Si", 0.3322, 0.1688, 0.0001], ["Si", 0.5029, 0.5033, 0.9999], ["Si", 0.6664, 0.8337, 1.0], ["Si", 0.5036, 0.0074, 0.9999], ["Si", 0.667, 0.3304, 0.0003], ["Si", 0.8359, 0.6664, 0.0004], ["Si", 0.8361, 0.1667, 0.9999], ["C", 0.1681, 0.67, 0.013], ["C", 0.3334, 0.0017, 0.0134], ["C", 0.1665, 0.1692, 0.0139], ["C", 0.3341, 0.5007, 0.0137], ["C", 0.5002, 0.8371, 0.0132], ["C", 0.5009, 0.3348, 0.0131], ["C", 0.6691, 0.6682, 0.0139], ["C", 0.833, 0.9993, 0.0138], ["C", 0.6703, 0.1675, 0.0147], ["C", 0.8328, 0.4979, 0.0139], ["C", 1.0, 0.8357, 0.0143], ["C", 0.0004, 0.335, 0.0142], ["Si", 0.1671, 0.6675, 0.0557], ["Si", 0.333, 0.9998, 0.0558], ["Si", 0.1665, 0.1672, 0.056], ["Si", 0.3332, 0.4996, 0.0559], ["Si", 0.4999, 0.8342, 0.0558], ["Si", 0.5, 0.3337, 0.0558], ["Si", 0.6673, 0.667, 0.056], ["Si", 0.8331, 0.9995, 0.056], ["Si", 0.6677, 0.1667, 0.0563], ["Si", 0.833, 0.499, 0.056], ["Si", 0.9999, 0.834, 0.0561], ["Si", 0.9998, 0.3335, 0.0561], ["C", 0.1667, 0.5, 0.07], ["C", 0.3333, 0.8333, 0.07], ["C", 0.1667, 1.0, 0.07], ["C", 0.3333, 0.3333, 0.07], ["C", 0.5, 0.6667, 0.07], ["C", 0.5, 0.1667, 0.07], ["C", 0.6667, 0.5, 0.07], ["C", 0.8333, 0.8333, 0.07], ["C", 0.6667, 1.0, 0.07], ["C", 0.8333, 0.3333, 0.07], ["C", 0.0, 0.6667, 0.07], ["C", 0.0, 0.1667, 0.07], ["Si", 0.1667, 0.5, 0.1122], ["Si", 0.3333, 0.8333, 0.1122], ["Si", 0.1667, 1.0, 0.1122], ["Si", 0.3333, 0.3333, 0.1122], ["Si", 0.5, 0.6667, 0.1122], ["Si", 0.5, 0.1667, 0.1122], ["Si", 0.6667, 0.5, 0.1122], ["Si", 0.8333, 0.8333, 0.1122], ["Si", 0.6667, 1.0, 0.1122], ["Si", 0.8333, 0.3333, 0.1122], ["Si", 0.0, 0.6667, 0.1122], ["Si", 0.0, 0.1667, 0.1122], ["C", 0.1667, 0.6667, 0.1263], ["C", 0.3333, 0.0, 0.1263], ["C", 0.1667, 0.1667, 0.1263], ["C", 0.3333, 0.5, 0.1263], ["C", 0.5, 0.8333, 0.1263], ["C", 0.5, 0.3333, 0.1263], ["C", 0.6667, 0.6667, 0.1263], ["C", 0.8333, 0.0, 0.1263], ["C", 0.6667, 0.1667, 0.1263], ["C", 0.8333, 0.5, 0.1263], ["C", 0.0, 0.8333, 0.1263], ["C", 0.0, 0.3333, 0.1263], ["Si", 0.1667, 0.6667, 0.1684], ["Si", 0.3333, 0.0, 0.1684], ["Si", 0.1667, 0.1667, 0.1684], ["Si", 0.3333, 0.5, 0.1684], ["Si", 0.5, 0.8333, 0.1684], ["Si", 0.5, 0.3333, 0.1684], ["Si", 0.6667, 0.6667, 0.1684], ["Si", 0.8333, 0.0, 0.1684], ["Si", 0.6667, 0.1667, 0.1684], ["Si", 0.8333, 0.5, 0.1684], ["Si", 0.0, 0.8333, 0.1684], ["Si", 0.0, 0.3333, 0.1684], ["C", 1.0, 0.5, 0.1823], ["C", 0.1667, 0.8333, 0.1823], ["C", 0.0, 0.0, 0.1823], ["C", 0.1667, 0.3333, 0.1823], ["C", 0.3333, 0.6667, 0.1823], ["C", 0.3333, 0.1667, 0.1823], ["C", 0.5, 0.5, 0.1823], ["C", 0.6667, 0.8333, 0.1823], ["C", 0.5, 1.0, 0.1823], ["C", 0.6667, 0.3333, 0.1823], ["C", 0.8333, 0.6667, 0.1823], ["C", 0.8333, 0.1667, 0.1823], ["Si", 1.0, 0.5, 0.2245], ["Si", 0.1667, 0.8333, 0.2245], ["Si", 0.0, 0.0, 0.2245], ["Si", 0.1667, 0.3333, 0.2245], ["Si", 0.3333, 0.6667, 0.2245], ["Si", 0.3333, 0.1667, 0.2245], ["Si", 0.5, 0.5, 0.2245], ["Si", 0.6667, 0.8333, 0.2245], ["Si", 0.5, 1.0, 0.2245], ["Si", 0.6667, 0.3333, 0.2245], ["Si", 0.8333, 0.6667, 0.2245], ["Si", 0.8333, 0.1667, 0.2245], ["C", 0.1667, 0.6667, 0.2385], ["C", 0.3333, 0.0, 0.2385], ["C", 0.1667, 0.1667, 0.2385], ["C", 0.3333, 0.5, 0.2385], ["C", 0.5, 0.8333, 0.2385], ["C", 0.5, 0.3333, 0.2385], ["C", 0.6667, 0.6667, 0.2385], ["C", 0.8333, 0.0, 0.2385], ["C", 0.6667, 0.1667, 0.2385], ["C", 0.8333, 0.5, 0.2385], ["C", 0.0, 0.8333, 0.2385], ["C", 0.0, 0.3333, 0.2385], ["H", 0.1667, 0.6667, 0.2624], ["H", 0.3333, 0.0, 0.2624], ["H", 0.1667, 0.1667, 0.2624], ["H", 0.3333, 0.5, 0.2624], ["H", 0.5, 0.8333, 0.2624], ["H", 0.5, 0.3333, 0.2624], ["H", 0.6667, 0.6667, 0.2624], ["H", 0.8333, 0.0, 0.2624], ["H", 0.6667, 0.1667, 0.2624], ["H", 0.8333, 0.5, 0.2624], ["H", 0.0, 0.8333, 0.2624], ["H", 0.0, 0.3333, 0.2624], ["O", 0.2158, 0.0329, 0.6972], ["O", 0.2006, 0.0665, 0.839], ["Ti", 0.1798, 0.183, 0.6739], ["O", 0.7035, 0.9277, 0.8479], ["Ti", 0.9917, 0.1755, 0.9365], ["O", 0.3452, 0.5002, 0.7407], ["O", 0.9897, 0.5471, 0.8091], ["Ti", 0.3656, 0.9489, 0.7729], ["O", 0.6919, 0.359, 0.6481], ["O", 0.8209, 0.9574, 0.7825], ["Ti", 0.5202, 0.6666, 0.9409], ["O", 0.3142, 0.3005, 0.7006], ["O", 0.5727, 0.446, 0.8928], ["O", 0.1768, 0.313, 0.6471], ["Ti", 0.4417, 0.0206, 0.897], ["O", 0.4774, 0.6115, 0.6989], ["O", 0.0144, 0.378, 0.7651], ["O", 0.3696, 0.8421, 0.8047], ["O", 0.9087, 0.6648, 0.9079], ["B", 0.3397, 0.5522, 0.7121], ["Ti", 0.0281, 0.7328, 0.7337], ["O", 0.1946, 0.813, 0.7537], ["O", 0.0462, 0.3528, 0.9147], ["O", 0.3498, 0.5398, 0.9132], ["Ti", 0.1986, 0.4122, 0.7721], ["O", 0.0644, 0.2416, 0.8505], ["Ti", 0.9989, 0.6118, 0.8465], ["O", 0.1249, 0.1379, 0.9162], ["O", 0.962, 0.863, 0.7367], ["Ti", 0.5575, 0.5381, 0.7282], ["O", 0.1461, 0.8434, 0.9624], ["O", 0.3046, 0.6548, 0.6465], ["O", 0.7902, 0.2211, 0.858], ["O", 0.4031, 0.6663, 0.8578], ["Ti", 0.3606, 0.1748, 0.7205], ["O", 0.7508, 0.1308, 0.7968], ["Ti", 0.9746, 0.3038, 0.875], ["O", 0.0472, 0.4929, 0.866], ["O", 0.8231, 0.1378, 0.648], ["Ti", 0.7635, 0.8365, 0.8203], ["O", 0.3107, 0.1413, 0.647], ["O", 0.5308, 0.9161, 0.9031], ["O", 0.6492, 0.8199, 0.9636], ["Ti", 0.6489, 0.1717, 0.825], ["O", 0.0104, 0.0161, 0.9632], ["B", 0.7814, 0.0594, 0.7753], ["O", 0.1822, 0.832, 0.6472], ["O", 0.5319, 0.0691, 0.8595], ["Ti", 0.8609, 0.0148, 0.6699], ["O", 0.8518, 0.163, 0.9637], ["Ti", 0.183, 0.0379, 0.9384], ["O", 0.0044, 0.1281, 0.6945], ["Ti", 0.5263, 0.2819, 0.7783], ["O", 0.6451, 0.6443, 0.8517], ["O", 0.4939, 0.1355, 0.7028], ["O", 0.1932, 0.2631, 0.7919], ["Ti", 0.6513, 0.6629, 0.6688], ["O", 0.6247, 0.6961, 0.9061], ["O", 0.7033, 0.3584, 0.8102], ["B", 0.0825, 0.9285, 0.8411], ["O", 0.5731, 0.7395, 0.8033], ["O", 0.9467, 0.91, 0.8367], ["Ti", 0.1811, 0.6586, 0.6749], ["O", 0.5145, 0.5251, 0.646], ["O", 0.7789, 0.0752, 0.7444], ["O", 0.5114, 0.5218, 0.9632], ["O", 0.7898, 0.6798, 0.8031], ["O", 0.6564, 0.306, 0.9639], ["Ti", 0.6633, 0.164, 0.7269], ["Ti", 0.6925, 0.0264, 0.8786], ["O", 0.5143, 0.3585, 0.74], ["O", 0.4811, 0.1169, 0.8029], ["O", 1.0, 0.0046, 0.6463], ["O", 0.3432, 0.6585, 0.9631], ["O", 0.8093, 0.6582, 0.6479], ["O", 0.0999, 0.8119, 0.8472], ["O", 0.7544, 0.8632, 0.6986], ["Ti", 0.0043, 0.6679, 0.9408], ["O", 0.567, 0.1769, 0.9191], ["B", 0.5812, 0.1757, 0.9493], ["O", 0.3033, 0.8273, 0.6942], ["Ti", 0.8063, 0.8811, 0.7388], ["O", 0.3428, 0.1193, 0.7605], ["O", 0.2619, 0.9747, 0.9096], ["Ti", 0.8207, 0.4716, 0.677], ["O", 0.8079, 0.5412, 0.8546], ["O", 0.6903, 0.5523, 0.6979], ["O", 0.9919, 0.5138, 0.6491], ["O", 0.672, 0.6988, 0.7488], ["Ti", 0.7289, 0.6035, 0.8888], ["Ti", 0.4516, 0.5503, 0.8775], ["O", 0.4864, 0.0063, 0.6471], ["O", 0.517, 0.0418, 0.9636], ["Ti", 0.8872, 0.4327, 0.7783], ["Ti", 0.6723, 0.53, 0.8229], ["O", 0.7856, 0.3223, 0.7013], ["O", 0.367, 0.3895, 0.852], ["O", 0.5087, 0.9923, 0.7482], ["O", 0.3236, 0.1617, 0.9635], ["O", 0.6864, 0.8315, 0.6457], ["O", 0.6927, 0.2828, 0.7574], ["O", 0.9008, 0.5719, 0.7543], ["O", 0.856, 0.6598, 0.9648], ["O", 0.0139, 0.5135, 0.9633], ["Ti", 0.2151, 0.2433, 0.8326], ["Ti", 0.3382, 0.9822, 0.672], ["O", 0.1542, 0.6525, 0.919], ["O", 0.2592, 0.5397, 0.8006], ["O", 0.1515, 0.3371, 0.9629], ["O", 0.2205, 0.5471, 0.7016], ["Ti", 0.4057, 0.7047, 0.8177], ["Ti", 0.1862, 0.523, 0.9349], ["O", 0.0034, 0.6389, 0.697], ["O", 0.8577, 0.1061, 0.9016], ["O", 0.5164, 0.4276, 0.7952]]}, "definitions": "The barrier for holes is the channel's valence edge less the insulator's, and that for electrons is the insulator's conduction edge less the channel's. By our own rule, the glass's valence edge passes over one filled level for every 20 anions, which in oxides usually puts it 0.2 to 0.7 eV under the highest, and with nitrogen can put it further. Its conduction edge passes over up to as many empty levels that are spread over fewer than ten atoms.", "run_times": ["r²SCAN and HSE06 on the channel's crystal (8 atoms): 8 s on 16 vCPUs (Intel Xeon).", "melt, quench and vibrations of the glass with PET-MAD, 6 runs (106 atoms): 2,119 to 2,227 s each on 4 vCPUs (AMD EPYC).", "r²SCAN relaxation of the glass in the DFT code, 6 runs (106 atoms): 169 to 763 s each on 16 vCPUs (AMD EPYC, Intel Xeon).", "levels of the glass in the DFT code, once with HSE06 and twice with dielectric-dependent PBE0, 6 runs (106 atoms): 281 to 658 s each on 16 vCPUs (AMD EPYC, Intel Xeon).", "melt and quench of the insulator on the channel with PET-MAD, 10 runs (283 atoms): 676 to 2,225 s each on 16 vCPUs (AMD EPYC, Intel Xeon).", "r²SCAN relaxation of the stack in the DFT code, 10 runs (379 atoms): 234 to 877 s each on 16 vCPUs (AMD EPYC, Intel Xeon)."]}